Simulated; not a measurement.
{"formula": "Ga2S3", "space_group": "Cc", "property": "Seebeck coefficient against doping and temperature", "of": {"carriers": "holes"}, "method": {"name": "Boltzmann equation at a constant relaxation time, on r²SCAN's bands with spin–orbit coupling", "program": "The DFT code and BoltzTraP2 26.3.1", "known_error": "In our only tests with gaps over 1 eV in r²SCAN, on three oxides and TiCoSb, whose gaps reach 2.2 eV, it fell short of all 14 measured coefficients, typically by a third."}, "notes": ["BoltzTraP2 interpolated the bands from 231 k-points that symmetry leaves distinct, and misses further points near the edges by about 1 meV.", "Each mass is that of one parabolic band with as many holes and the same conductivity or Seebeck coefficient.", "The values without an axis are for grains of all orientations side by side. In so low a symmetry the axes are the conductivity's principal ones, which are found anew at each doping and temperature.", "While one sign of carrier conducts, the coefficient depends on how the relaxation time changes with energy, and not on its length. The second set of values has scattering in proportion to the density of states, which in doped crystals missed measurements by more, nearly always falling short, and sometimes had the wrong sign.", "The highest power factor is sought among the dopings of 10¹⁷ to 10²¹ per cm³ that give the coefficient the carriers' own sign, and leave the Fermi level within 0.5 eV of the gap.", "Doping only moves the Fermi level in the static crystal's bands, which is crude at 10²¹ per cm³. Phonon drag and polarons are left out, and whether the crystal can be so doped or so heated isn't calculated.", "The remaining notes are on the crystal's structure and ground state.", "The gap in r²SCAN is typically 20 to 30% too narrow, by our tests."], "values": {"net_doping_per_cm3": [1e+18, 1e+19, 1e+20, 1e+21], "seebeck_coefficient_microvolt_per_K": {"300 K": [617, 419, 227, 77], "600 K": [705, 507, 311, 130], "900 K": [747, 548, 351, 158]}, "seebeck_coefficient_with_scattering_by_density_of_states_microvolt_per_K": {"300 K": [565, 368, 176, 39], "600 K": [658, 460, 265, 104], "900 K": [716, 518, 322, 146]}, "seebeck_coefficient_by_axis_microvolt_per_K": {"best conducting": {"300 K": [617, 419, 228, 83], "600 K": [710, 512, 316, 137], "900 K": [753, 554, 357, 164]}, "second": {"300 K": [603, 405, 211, 46], "600 K": [674, 476, 278, 87], "900 K": [710, 512, 314, 118]}, "third": {"300 K": [643, 445, 248, 64], "600 K": [697, 499, 300, 100], "900 K": [726, 527, 329, 129]}}, "conductivity_over_relaxation_time_1e18_per_ohm_m_s": {"300 K": [0.019, 0.19, 1.9, 14], "600 K": [0.015, 0.15, 1.5, 13], "900 K": [0.013, 0.13, 1.3, 11]}, "conductivity_over_relaxation_time_by_axis_1e18_per_ohm_m_s": {"best conducting": {"300 K": [0.046, 0.46, 4.4, 35], "600 K": [0.037, 0.37, 3.6, 32], "900 K": [0.032, 0.32, 3.2, 29]}, "second": {"300 K": [0.0083, 0.083, 0.79, 4.7], "600 K": [0.0055, 0.055, 0.53, 3.6], "900 K": [0.0039, 0.039, 0.38, 2.9]}, "third": {"300 K": [0.0035, 0.035, 0.36, 3.2], "600 K": [0.003, 0.03, 0.3, 2.4], "900 K": [0.0024, 0.024, 0.23, 1.9]}}, "fermi_level_below_the_valence_band_top_eV": {"300 K": [-0.13, -0.07, 0.0, 0.11], "600 K": [-0.31, -0.19, -0.07, 0.09], "900 K": [-0.51, -0.33, -0.15, 0.06]}, "conductivity_mass_in_electron_masses": {"300 K": [1.5, 1.5, 1.5, 2.0], "600 K": [1.9, 1.9, 1.9, 2.2], "900 K": [2.2, 2.2, 2.2, 2.5]}, "seebeck_mass_in_electron_masses": {"300 K": [2.6, 2.6, 2.6, 2.7], "600 K": [2.6, 2.6, 2.6, 2.5], "900 K": [2.4, 2.4, 2.4, 2.2]}, "highest_power_factor_over_relaxation_time_1e10_W_per_m_K2_s": {"300 K": 11, "600 K": 23, "900 K": 29}, "doping_at_that_power_factor_per_cm3": {"300 K": 3e+20, "600 K": 6e+20, "900 K": 8e+20}, "seebeck_coefficient_at_that_power_factor_microvolt_per_K": {"300 K": 152, "600 K": 169, "900 K": 180}, "gap_of_these_bands_eV": 2.33}, "structure": {"cell": {"a": 11.254, "b": 6.458, "c": 7.059, "beta": 121.07}, "sites": [["Ga", "4a", 0, 0.0664, 0], ["Ga", "4a", 0.1591, 0.4023, 0.4903], ["S", "4a", 0.0303, 0.4128, 0.1076], ["S", "4a", 0.2021, 0.0893, 0.6343], ["S", "4a", 0.3631, 0.413, 0.117]], "relaxed_in": "r²SCAN", "starting_structure": "a measured one from the Crystallography Open Database"}, "ground_state": {"method": "r²SCAN", "program": "dft", "energy_above_hull_meV_per_atom": 0, "magnetic_order": "none"}, "notes_on_the_results": {"notes": ["The bands have a gap of 2.33 eV, against a gap of 2.33 eV without spin–orbit coupling.", "Within 0.3 eV of their top, the valence bands have maxima at Γ (one valley)."]}, "run_times": {"this_property": ["r²SCAN+SOC single point with band energies, 3 runs (10 atoms, 48 k-points): from 25 s (bands at 55 k-points) to 60 s (bands at 142 k-points) on 16 vCPUs (AMD EPYC), summing to 2.0 min.", "BoltzTraP2, band interpolation and Boltzmann transport (10 atoms, 16 bands, 231 irreducible k-points): 7 s on 4 vCPUs (AMD EPYC).", "BoltzTraP2, band interpolation and search for valleys (10 atoms, 16 bands, 231 irreducible k-points): 2 s on 4 vCPUs (AMD EPYC).", "Together these used 32 vCPU-minutes."]}}